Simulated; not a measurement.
{"formula": "Na2BaTiO4", "space_group": "I-42m", "property": "phonon spectrum", "method": {"name": "harmonic phonons by finite displacements in r²SCAN", "program": "The DFT code for the forces and phonopy 4.13 for the interpolation, with our own scripts for the force constants and sums", "known_error": "In our tests of r²SCAN on insulators without moments, the highest optical frequency at Γ, without any longitudinal shift, was typically 1.3% from the measured one (91 crystals) and the entropy at 298 K 1.2% (62), with nine in ten within about 6 and 4%, but one soft polar mode was 30% too low."}, "notes": ["The force constants are from frozen waves at 4 distinct wavevectors, on a superlattice that is at least 10 Å across.", "The LO–TO splitting is from Born charges and ε∞ found by perturbation theory with r²SCAN.", "The optical frequencies at Γ are without the shift of the longitudinal modes.", "The sums over the modes are given whether or not the crystal survives to each temperature, and leave out anharmonicity and thermal expansion.", "An instability between the calculated wavevectors could be missed, as could a weak one to a uniform strain.", "The Debye temperature is that of a Debye spectrum with the same mean frequency, and can lie far from the usual one, which rests on the sound waves.", "A negative frequency is an imaginary one.", "Wavevectors q are in the reciprocal axes of the conventional cell.", "The remaining notes are on the crystal's structure and ground state.", "In a wide-gap oxide of Ti, V, Nb, Ta, Mo or W, the gap in r²SCAN is typically 0 to 15% below the measured edge of absorption, by our tests."], "caution": "Some of these results are doubtful; see the notes after them.", "structure": {"cell": {"a": 5.813, "c": 7.174}, "sites": [["Na", "4d", 0, 0.5, 0.25], ["Ba", "2a", 0, 0, 0], ["Ti", "2b", 0, 0, 0.5], ["O", "8i", 0.1833, 0.1833, 0.3559]], "relaxed_in": "r²SCAN", "starting_structure": "a calculated one from the Alexandria database"}, "values": {"has_imaginary_modes": false, "highest_frequency_cm-1": 777, "optical_frequencies_at_gamma_cm-1": [114, 114, 117, 163, 168, 168, 191, 261, 261, 262, 296, 296, 329, 338, 381, 410, 410, 655, 663, 663, 724], "highest_longitudinal_frequency_at_gamma_cm-1": 777, "frequencies_at_zone_boundary_cm-1": {"q = (0, 0, 1)": [49, 49, 77, 87, 112, 112, 147, 147, 150, 181, 220, 220, 294, 297, 306, 306, 380, 399, 399, 428, 690, 690, 718, 744], "q = (1/2, 1/2, 0)": [58, 79, 80, 123, 126, 132, 138, 139, 144, 210, 212, 238, 260, 284, 290, 360, 382, 382, 411, 413, 673, 690, 710, 744], "q = (1/2, 0, 1/2)": [71, 74, 89, 102, 106, 124, 153, 176, 190, 213, 228, 240, 256, 272, 299, 324, 348, 391, 409, 427, 659, 678, 740, 746]}, "dispersion_cm-1": {"(ζ, 0, 0)": {"ζ = 0": [0, 0, 0, 114, 117, 147, 163, 168, 191, 194, 261, 261, 262, 296, 305, 329, 338, 381, 410, 429, 655, 663, 724, 777], "ζ = 1/4*": [-17, 34, 78, 107, 124, 141, 146, 185, 186, 216, 233, 256, 264, 285, 296, 329, 344, 389, 404, 427, 657, 674, 725, 767], "ζ = 1/2*": [17, 63, 88, 105, 116, 143, 144, 160, 177, 220, 224, 250, 254, 298, 304, 313, 344, 397, 399, 424, 669, 694, 722, 747], "ζ = 3/4*": [44, 76, 77, 96, 116, 118, 128, 151, 152, 202, 225, 230, 288, 298, 300, 319, 356, 399, 399, 426, 683, 702, 711, 743], "ζ = 1": [49, 49, 77, 87, 112, 112, 147, 147, 150, 181, 220, 220, 294, 297, 306, 306, 380, 399, 399, 428, 690, 690, 718, 744]}, "(ζ, ζ, 0)": {"ζ = 0": [0, 0, 0, 114, 117, 147, 163, 168, 191, 194, 261, 261, 262, 296, 305, 329, 338, 381, 410, 429, 655, 663, 724, 777], "ζ = 1/8*": [27, 38, 45, 114, 115, 143, 156, 167, 199, 202, 243, 260, 262, 288, 300, 338, 339, 386, 411, 424, 658, 665, 724, 773], "ζ = 1/4*": [52, 64, 82, 111, 115, 138, 138, 163, 198, 207, 214, 257, 271, 274, 288, 349, 350, 396, 412, 413, 667, 668, 724, 761], "ζ = 3/8*": [65, 72, 90, 116, 123, 132, 135, 148, 165, 204, 212, 250, 263, 281, 285, 358, 367, 396, 405, 414, 672, 680, 719, 749], "ζ = 1/2": [58, 79, 80, 123, 126, 132, 138, 139, 144, 210, 212, 238, 260, 284, 290, 360, 382, 382, 411, 413, 673, 690, 710, 744]}, "(0, 0, ζ)": {"ζ = 0": [0, 0, 0, 114, 114, 142, 168, 168, 191, 245, 261, 261, 261, 296, 296, 329, 352, 381, 410, 410, 663, 663, 724, 747], "ζ = 1/4*": [23, 23, 47, 111, 111, 140, 160, 160, 177, 220, 258, 258, 284, 297, 297, 323, 349, 390, 407, 407, 669, 669, 728, 743], "ζ = 1/2*": [47, 47, 85, 106, 106, 137, 142, 146, 146, 192, 246, 246, 300, 301, 301, 311, 352, 403, 403, 408, 681, 681, 726, 743], "ζ = 3/4*": [56, 56, 94, 100, 106, 106, 143, 143, 143, 181, 229, 229, 297, 301, 305, 305, 370, 400, 400, 423, 688, 688, 719, 745], "ζ = 1": [49, 49, 77, 87, 112, 112, 147, 147, 150, 181, 220, 220, 294, 297, 306, 306, 380, 399, 399, 428, 690, 690, 718, 744]}}, "density_of_states": {"bin_width_cm-1": 40, "percent_of_modes": [1, 8, 12, 11, 8, 7, 9, 8, 7, 5, 8, 0, 0, 0, 0, 0, 5, 5, 7, 0]}, "mean_frequency_cm-1": 303, "mean_frequency_by_element_cm-1": {"Na": 225, "Ba": 90, "Ti": 376, "O": 378}, "debye_temperature_of_the_mean_frequency_K": 582, "widest_gap_cm-1": 226, "branch_groups": [{"branches": 20, "range_cm-1": [0, 429], "kinetic_energy_percent": {"O": 45, "Na": 30, "Ba": 15}}, {"branches": 4, "range_cm-1": [655, 777], "kinetic_energy_percent": {"O": 73, "Ti": 26}}], "zero_point_energy_meV_per_atom": 56.4, "vibrational_free_energy_meV_per_atom": {"50 K": 56, "100 K": 54, "200 K": 41, "298 K": 19, "600 K": -84, "1000 K": -277}, "vibrational_entropy_J_per_K_mol_atoms": {"50 K": 2.4, "100 K": 7.5, "200 K": 17.1, "298 K": 24.6, "600 K": 40.0, "1000 K": 52.3}, "isochoric_heat_capacity_J_per_K_mol_atoms": {"50 K": 4.6, "100 K": 10.4, "200 K": 17.1, "298 K": 20.3, "600 K": 23.5, "1000 K": 24.4}, "isochoric_specific_heat_at_298_K_J_per_g_K": 0.549, "mean_on_site_force_constant_N_per_m": {"Na": 80, "Ba": 85, "Ti": 572, "O": 178}, "rms_displacement_along_one_axis_at_298_K_Å": null, "rms_displacement_along_one_axis_at_0_K_Å": null, "rms_displacement_by_axis_at_298_K_Å": null}, "ground_state": {"method": "r²SCAN", "program": "dft", "energy_above_hull_meV_per_atom": 7, "magnetic_order": "none"}, "notes_on_the_results": {"notes": ["No mode is imaginary at the wavevectors that were calculated. Between them the interpolation dips to 18i cm⁻¹ in a few modes, which is probably its own error. Calculated directly at q = (1/3, 0, 0), where it gave 18i, the lowest mode is 33 cm⁻¹.", "The zone's boundary is listed only where a wave doubles the cell. The softest mode there has 56% of its kinetic energy on Ba, 33% on O and 11% on Na, and moves the atoms mostly perpendicular to c. O moves furthest.", "The displacements are unsettled and may be far off, and the sums at 50 to 200 K are less sure than the rest, since they rest on the longest waves, which the interpolation makes too soft.", "The dispersion's lines are in the reciprocal axes of the conventional cell, and run from Γ up to the wave that doubles the primitive cell. A point with * is interpolated, which is least sure for the lowest branches, and can make a real mode imaginary. At ζ = 0 the longitudinal modes have their shift for that direction. Here the interpolation may well make the lowest modes too soft."]}, "run_times": {"this_property": ["r²SCAN single point, 36 runs: from 9 s (8 atoms, 72 k-points) to 33 s (16 atoms, 4×4×4 k-mesh) on 4 vCPUs (Intel Xeon), summing to 16 min.", "r²SCAN single point, 7 runs (48 atoms, 12 k-points): 16 to 35 s each on 16 vCPUs, summing to 3.0 min.", "r²SCAN DFPT permittivity and Born charges with their ground state (8 atoms, 72 k-points, further k-points of its own for the field's response): 16 s on 4 vCPUs (Intel Xeon).", "phonopy, phonon spectrum and thermal properties from given force constants (8 atoms): 2 s on 4 vCPUs (AMD EPYC).", "phonopy, phonon density of states from given force constants (8 atoms): 2 s on 4 vCPUs (AMD EPYC).", "phonopy, phonon dispersion from given force constants (8 atoms): 2 s on 4 vCPUs (AMD EPYC).", "Together these used 1.9 vCPU-hours."]}}